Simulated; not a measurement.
{"formula": "RbBr", "space_group": "Fm-3m", "property": "the gap and the moments in a hybrid functional", "method": {"name": "a hybrid functional, starting from the crystal as relaxed in r²SCAN+rVV10", "program": "dft", "settings": {"hybrid": "B3LYP"}, "run_in": "B3LYP", "as_run": ["The DFT code calculated the crystal as relaxed in r²SCAN+rVV10, with no atom moved, in B3LYP, which has 20% exact exchange at every range, with parameters fitted to molecules."], "in_general": "Bands and any moments are made self-consistent in the hybrid from the ground state's magnetic order, with atoms held and without spin–orbit coupling. The less a crystal screens, the more exact exchange it needs. In our tests against 125 nonmagnetic solids' measured gaps, HSE06 was mostly nearer where PBE0 gave under 5 eV, which averaged 0.5 too wide. PBE0 was nearer above. Beyond 6.5 eV both fell short. The DFT code gives the levels and the moments, and our own scripts find the band edges among them."}, "notes": ["The DFT code calculated the crystal as relaxed in r²SCAN+rVV10, with no atom moved, in B3LYP, which has 20% exact exchange at every range, with parameters fitted to molecules."], "values": {"band_gap_by_B3LYP_in_eV": 5.83}, "structure": {"cell": {"a": 6.847}, "sites": [["Rb", "4a", 0, 0, 0], ["Br", "4b", 0.5, 0.5, 0.5]], "relaxed_in": "r²SCAN+rVV10", "starting_structure": "a measured one from the Crystallography Open Database"}, "notes_on_the_results": {"notes": ["Band gap (B3LYP): 5.83 eV, direct, at Γ. r²SCAN+rVV10's own gap is 4.86 eV, and direct."]}, "run_times": {"this_calculation": ["B3LYP single point (2 atoms, 4×4×4 k-mesh): 2 s on 16 vCPUs (Intel Xeon)."]}}